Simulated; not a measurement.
{"formula": "Sr2Mg15In2", "space_group": "R-3m", "property": "relaxed structure and formation energy", "method": {"name": "r²SCAN", "program": "dft", "known_error": "On alloys and other crystals with few anions or none in our tests, it missed measured formation enthalpies by 0.05 eV per atom and volumes by 1.5% on average. Its competing phases and elements may have used any of our builds. Put on one zero, their energies agreed within 0.13 meV per atom in nine of ten, but about one magnetic run in fifty ended in another state."}, "notes": ["A learned potential took the relaxation's first steps, and DFT finished it. No distortion of lower symmetry was looked for, except any that an order of spins or orbitals brings, so the crystal may be unstable against one.", "The hull is built from a list of measured and predicted phases of these elements, in the same method. Most of those were relaxed by a learned potential and then loosely by DFT, which in a few left the potential's cell as it was.", "The states at the Fermi level are averaged over about 0.1 eV.", "A label such as Mg1 counts that element's sites, in the structure's order.", "The formation energy is relative to fcc Sr (ferromagnetic in r²SCAN, unlike the real metal; the moments lower that metal by about 8 meV per Sr atom), hcp Mg and tetragonal In.", "Our list of phases has no other structure of this formula, so none was compared."], "values": {"formation_energy_eV_per_atom": -0.106, "energy_above_hull_meV_per_atom": 30, "cohesive_energy_eV_per_atom": 1.9, "band_gap_eV": 0.0, "states_at_fermi_level_per_eV_per_atom": 0.32, "unenhanced_sommerfeld_coefficient_mJ_per_K2_per_mol_of_atoms": 0.76, "density_g_per_cm3": 2.65, "volume_Å3_per_atom": 25.42, "magnetic_order": "none", "dimensions_of_bonding": 3, "is_polar": false, "nearest_neighbours_Å": {"Mg–Mg": 3.01, "In–In": 3.03, "Sr–In": 3.59}, "neighbours": {"Sr": "1 In at 3.59 Å and 18 Mg at 3.68 to 4.06 Å", "Mg1": "8 Mg (4 at 3.01 and 4 at 3.03 Å), 2 In at 3.19 Å and 2 Sr at 3.95 Å [icosahedron]", "Mg2": "8 Mg at 3.01 to 3.18 Å, 2 In at 3.46 Å and 2 Sr at 3.68 Å", "Mg3": "8 Mg at 3.01 to 3.18 Å, 1 In at 3.27 Å and 3 Sr (1 at 3.83, 1 at 3.85 and 1 at 4.06 Å) [distorted icosahedron]", "In": "1 In at 3.03 Å, 12 Mg (3 at 3.19, 3 at 3.27 and 6 at 3.46 Å) and 1 Sr at 3.59 Å"}, "lowest_mixture_of_other_formulas": [{"formula": "Mg", "share_of_atoms": 0.684}, {"formula": "SrMgIn", "space_group": "P4/nmm", "share_of_atoms": 0.316, "formation_energy_eV_per_atom": -0.428, "structure_is_by_analogy": true}], "energy_above_that_mixture_meV_per_atom": 30}, "structure": {"cell": {"a": 10.447, "c": 15.327}, "sites": [["Sr", "6c", 0, 0, 0.3328], ["Mg", "9d", 0.5, 0, 0.5], ["Mg", "18f", 0.2982, 0, 0], ["Mg", "18h", 0.1654, 0.8346, 0.4885], ["In", "6c", 0, 0, 0.0989]], "relaxed_in": "r²SCAN", "before_relaxation": {"source": "a calculated one from the Alexandria database", "space_group": "R-3m", "cell": {"a": 10.48, "c": 15.406}, "sites": [["Sr", "6c", 0, 0, 0.3335], ["Mg", "9d", 0.5, 0, 0.5], ["Mg", "18f", 0.3014, 0, 0], ["Mg", "18h", 0.1636, 0.8364, 0.4883], ["In", "6c", 0, 0, 0.0994]]}}, "notes_on_the_results": {"notes": ["The relaxed crystal is itself among the listed phases, one from Alexandria.", "No moments survive from a start with parallel spins."]}, "run_times": {"relaxation_and_ground_state": ["The learned potential PET-MAD, first guess at the structure, which DFT may not use (19 atoms): 13 s on 4 vCPUs (AMD EPYC).", "r²SCAN single point, 2 runs (19 atoms): 13 s (80 k-points, light settings) and 35 s (3×3×3 k-mesh, spin-polarised) on 4 vCPUs (Intel Xeon).", "r²SCAN single point, 2 runs (19 atoms): 13 s (200 k-points) and 13 s (80 k-points, spin-polarised, light settings) on 16 vCPUs (Intel Xeon).", "r²SCAN relaxation, 2 runs (19 atoms, 4 steps): 17 s (108 k-points) and 19 s (200 k-points) on 16 vCPUs.", "r²SCAN single point with band energies (19 atoms, 108 k-points, bands at 69 k-points): 62 s on 16 vCPUs (Intel Xeon).", "Together these used 37 vCPU-minutes."]}}